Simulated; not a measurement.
{"formula": "Rb2InHCl6", "space_group": "Cm", "property": "refractive index and optical absorption", "method": {"name": "r²SCAN+rVV10 by independent particles, moved to HSE06's gap, without excitons, local fields, phonons or spin–orbit coupling", "program": "dft", "known_error": "In our tests on 54 crystals with direct gaps over 1.2 eV, it missed the refractive index measured below the gap by 3% on average, while Abbe numbers were about a quarter too high, and absorption near the edge was often only half the measured."}, "notes": ["The onsets rest on HSE06's gap, which is too narrow in such halides, and leave out excitons, which lower a real edge and so take back part of that error. In our tests on five, that gap lay from 1.5 eV under the measured edge of absorption to 0.3 above it.", "The remaining notes are on the crystal's structure and ground state.", "The gap of a halide in r²SCAN+rVV10 is typically 25 to 35% too narrow, by our tests."], "caution": "The crystal's structure or ground state is in some doubt; see the notes after the results.", "structure": {"cell": {"a": 9.279, "b": 10.93, "c": 6.776, "beta": 128.97}, "sites": [["Rb", "4b", 0, 0.2417, 0], ["In", "2a", 0.4503, 0, 0.4783], ["H", "2a", -0.0713, 0, 0.4899], ["Cl", "2a", 0.1606, 0, 0.4092], ["Cl", "2a", 0.3272, 0, 0.0358], ["Cl", "2a", 0.6955, 0, 0.9426], ["Cl", "2a", 0.8469, 0, 0.59], ["Cl", "4b", 0.4947, 0.2255, 0.4915]], "relaxed_in": "r²SCAN+rVV10", "starting_structure": "a calculated one from the Alexandria database"}, "values": {"refractive_index_at_long_wavelengths": 1.69, "electronic_permittivity": 2.85, "refractive_index_at_589_nm": 1.71, "refractive_index_at_589_nm_by_polarisation": {"at 25° from a": 1.7, "along b": 1.71, "at 14° from c": 1.73}, "birefringence_at_long_wavelengths": 0.026, "birefringence_at_589_nm": 0.028, "abbe_number": 40, "onset_of_direct_absorption_at_1_per_μm_eV": 5.05, "onset_above_band_gap_eV": 0.26, "onset_of_direct_absorption_at_10_per_μm_eV": 5.47, "direct_absorption_at_589_nm_per_μm": 0, "efficiency_of_an_ideal_solar_cell_0.5_μm_thick_by_direct_absorption_percent": 0.0}, "ground_state": {"method": "r²SCAN+rVV10", "program": "dft", "energy_above_hull_meV_per_atom": 25, "magnetic_order": "none"}, "notes_on_the_results": {"notes": ["Every transition is moved up by 0.86 eV, which makes the least direct gap 4.86 eV, as in HSE06. The band gap in HSE06 is 4.79 eV, and without phonons nothing is absorbed between the two.", "The transition across r²SCAN+rVV10's least direct gap, at Γ, is weak: its Kane energy 2|p|²/m is 0.03 eV, as a mean over polarisations. The first transition at that point whose mean Kane energy is 1 eV or more lies 0.19 eV higher.", "Some polarisation reaches 1 per μm at 5.04 eV, and at 5.13 eV all of them do, a spread of 0.09 eV. The first polarisation lies at 62° from c and the last at 19° from a, 86° apart.", "Up to 12 eV, the mean ε₂, smoothed by 0.1 eV, has peaks of 1.4 at 6.1 eV, 2.6 at 7.8 eV and 3.7 at 9.4 eV.", "The remaining notes are on the crystal's structure and ground state.", "The crystal's relaxation moved far from the starting structure."]}, "run_times": {"this_property": ["HSE06 single point with band energies (10 atoms, 3×3×3 k-mesh, bands at 6 k-points): 11 s on 16 vCPUs (Intel Xeon).", "r²SCAN+rVV10 single point with independent-particle optics (10 atoms, 60 k-points, 86 bands, k·p interpolation between the k-points): 80 s on 4 vCPUs (Intel Xeon).", "r²SCAN+rVV10 single point with independent-particle optics (10 atoms, 60 k-points, 1 k-point for the optics, 25 empty bands): 62 s on 4 vCPUs (Intel Xeon).", "Together these used 12 vCPU-minutes."]}}